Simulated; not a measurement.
{"formula": "Nb2PtGa", "space_group": "P4/mmm", "property": "plasma frequency and Fermi velocity", "method": {"name": "r²SCAN", "program": "The DFT code and BoltzTraP2 26.3.1", "known_error": "In our tests on 28 metals, its plasma frequencies missed the measured ones by 13% in the median and were mostly too high, most of all in the magnets Fe and FeSn, at 1.7 and 2.6 times the measured."}, "notes": ["BoltzTraP2 interpolated the bands from 715 irreducible k-points. The sums over the Fermi surface are at 300 K, without spin–orbit coupling. The plasma frequency is Drude's, unscreened. All electrons are taken to have one mean free path λ, which isn't calculated. Correlations that make electrons heavier are left out."], "values": {"plasma_frequency_eV": 5.77, "rms_fermi_velocity_1e5_m_per_s": 5.33, "resistivity_times_mean_free_path_1e-16_ohm_m2": 8.54, "lowest_plasma_frequency_eV": 4.66, "highest_plasma_frequency_eV": 6.25, "resistivity_times_mean_free_path_along_best_axis_1e-16_ohm_m2": 7.55, "resistivity_times_mean_free_path_along_worst_axis_1e-16_ohm_m2": 11.6}, "structure": {"cell": {"a": 3.909, "c": 4.256}, "sites": [["Nb", "2e", 0, 0.5, 0.5], ["Pt", "1a", 0, 0, 0], ["Ga", "1c", 0.5, 0.5, 0]], "relaxed_in": "r²SCAN", "starting_structure": "a calculated one from the Alexandria database"}, "ground_state": {"method": "r²SCAN", "program": "dft", "energy_above_hull_meV_per_atom": 91, "magnetic_order": "none"}, "notes_on_the_results": {"notes": ["The plasma frequency is 6.25 eV in the ab plane and 4.66 along c, with a root mean square of 5.77. On their own k-mesh, these sums have 0.73 states per eV and atom at the Fermi level.", "The resistivity times λ is 7.55 × 10⁻¹⁶ Ω m² in the ab plane and 11.6 along c, with a harmonic mean of 8.54."]}, "run_times": {"this_property": ["r²SCAN single point with band energies, 5 runs (4 atoms, 686 k-points): from 21 s (bands at 120 k-points) to 26 s (bands at 320 k-points) on 4 vCPUs (Intel Xeon), summing to 2.0 min.", "BoltzTraP2, band interpolation and Boltzmann transport, 3 runs (4 atoms, 5 bands): from 11 s (120 irreducible k-points) to 19 s (715 irreducible k-points) on 4 vCPUs (Intel Xeon), summing to 48 s.", "Together these used 11 vCPU-minutes."]}}